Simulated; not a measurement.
{"formula": "CaPtGe", "space_group": "Imm2", "property": "plasma frequency and Fermi velocity", "method": {"name": "r²SCAN", "program": "The DFT code and BoltzTraP2 26.3.1", "known_error": "In our tests on 28 metals, its plasma frequencies missed the measured ones by 13% in the median and were mostly too high, most of all in the magnets Fe and FeSn, at 1.7 and 2.6 times the measured."}, "notes": ["BoltzTraP2 interpolated the bands from 712 irreducible k-points. The sums over the Fermi surface are at 300 K, without spin–orbit coupling. The plasma frequency is Drude's, unscreened. All electrons are taken to have one mean free path λ, which isn't calculated. Correlations that make electrons heavier are left out."], "values": {"plasma_frequency_eV": 4.16, "rms_fermi_velocity_1e5_m_per_s": 6.23, "resistivity_times_mean_free_path_1e-16_ohm_m2": 19.2, "lowest_plasma_frequency_eV": 2.13, "highest_plasma_frequency_eV": 5.7, "resistivity_times_mean_free_path_along_best_axis_1e-16_ohm_m2": 10.8, "resistivity_times_mean_free_path_along_worst_axis_1e-16_ohm_m2": 66.8}, "structure": {"cell": {"a": 4.333, "b": 7.324, "c": 7.48}, "sites": [["Ca", "2a", 0, 0, 0], ["Ca", "2b", 0, 0.5, 0.0968], ["Pt", "4d", 0, 0.2084, 0.3866], ["Ge", "4d", 0, 0.312, 0.7137]], "relaxed_in": "r²SCAN", "starting_structure": "a calculated one from the Open Quantum Materials Database"}, "ground_state": {"method": "r²SCAN", "program": "dft", "energy_above_hull_meV_per_atom": 0, "magnetic_order": "none"}, "notes_on_the_results": {"notes": ["The plasma frequency is 5.70 eV along a, 3.85 along c and 2.13 along b, with a root mean square of 4.16. On their own k-mesh, these sums have 0.34 states per eV and atom at the Fermi level.", "The resistivity times λ is 10.8 × 10⁻¹⁶ Ω m² along a, 20.5 along c and 66.8 along b, with a harmonic mean of 19.2."]}, "run_times": {"this_property": ["r²SCAN single point with band energies (6 atoms, 360 k-points, bands at 120 k-points): 23 s on 4 vCPUs (AMD EPYC).", "r²SCAN single point with band energies, 4 runs (6 atoms, 360 k-points): from 12 s (bands at 320 k-points) to 20 s (bands at 712 k-points) on 16 vCPUs (AMD EPYC), summing to 67 s.", "BoltzTraP2, band interpolation and Boltzmann transport, 3 runs (6 atoms, 3 bands): from 6 s (120 irreducible k-points) to 10 s (712 irreducible k-points) on 4 vCPUs (AMD EPYC), summing to 23 s.", "Together these used 21 vCPU-minutes."]}}